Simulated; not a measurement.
{"formula": "CrAu5", "space_group": "C2/m", "property": "plasma frequency and Fermi velocity", "method": {"name": "r²SCAN", "program": "The DFT code and BoltzTraP2 26.3.1", "known_error": "In our tests on 28 metals, its plasma frequencies missed the measured ones by 13% in the median and were mostly too high, most of all in the magnets Fe and FeSn, at 1.7 and 2.6 times the measured."}, "notes": ["BoltzTraP2 interpolated the bands from 4096 irreducible k-points. The sums over the Fermi surface are at 300 K, without spin–orbit coupling, averaged over magnetic domains. The plasma frequency is Drude's, unscreened. All electrons are taken to have one mean free path λ, which isn't calculated. Correlations that make electrons heavier are left out.", "These are the figures of the magnetic order that is given, and can change much with that order.", "The remaining notes are on the crystal's structure and ground state.", "r²SCAN puts the magnetic metals Cr, Fe and Co too low in energy beside many of their compounds, so one that has been made can seem unstable, most of all where that element is among its competing phases.", "r²SCAN can give a metal moments that are too large, or that the real one lacks, and can choose the wrong order."], "caution": "The crystal's structure or ground state is in some doubt; see the notes after the results.", "values": {"plasma_frequency_eV": 5.16, "rms_fermi_velocity_1e5_m_per_s": 7.95, "resistivity_times_mean_free_path_1e-16_ohm_m2": 15.4, "lowest_plasma_frequency_eV": 4.53, "highest_plasma_frequency_eV": 5.78, "resistivity_times_mean_free_path_along_best_axis_1e-16_ohm_m2": 12.7, "resistivity_times_mean_free_path_along_worst_axis_1e-16_ohm_m2": 19.1}, "structure": {"cell": {"a": 5.001, "b": 8.73, "c": 4.989, "beta": 108.56}, "sites": [["Cr", "2a", 0, 0, 0], ["Au", "2d", 0, 0.5, 0.5], ["Au", "4g", 0, 0.333, 0], ["Au", "4h", 0, 0.1632, 0.5]], "relaxed_in": "r²SCAN", "starting_structure": "a calculated one from the Alexandria database"}, "ground_state": {"method": "r²SCAN", "program": "dft", "energy_above_hull_meV_per_atom": 19, "magnetic_order": "antiferromagnetic"}, "notes_on_the_results": {"notes": ["The plasma frequency is 5.78 eV along b, 5.09 at 11° from [10−1] and 4.53 at 11° from [101], with a root mean square of 5.16. On their own k-mesh, these sums have 0.28 states per eV and atom at the Fermi level.", "The resistivity times λ is 12.7 × 10⁻¹⁶ Ω m² along b, 15.6 at 8° from [10−1] and 19.1 at 9° from [101], with a harmonic mean of 15.4.", "The remaining notes are on the crystal's structure and ground state.", "In its magnetic order, a distortion strains the crystal by up to 1.1%, which is averaged out in the structure that is given."]}, "run_times": {"this_property": ["r²SCAN single point with band energies, 18 runs (12 atoms, 480 k-points, spin-polarised): from 36 s to 2.1 min (both of those: bands at 455 k-points) on 16 vCPUs, summing to 16 min.", "BoltzTraP2, band interpolation and Boltzmann transport, 3 runs (12 atoms, 12 bands): from 8 s (181 irreducible k-points) to 16 s (1,442 irreducible k-points) on 4 vCPUs (Intel Xeon), summing to 33 s.", "BoltzTraP2, band interpolation and Boltzmann transport (12 atoms, 12 bands, 4,096 irreducible k-points): 47 s on 32 vCPUs (AMD EPYC).", "Together these used 4.8 vCPU-hours."]}}